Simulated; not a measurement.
{"formula": "CsBiHgCl6", "space_group": "P312", "property": "refractive index and optical absorption", "method": {"name": "r²SCAN with spin–orbit coupling, by independent particles, with the shift that would give HSE06's gap without the coupling, and without excitons, local fields or phonons", "program": "dft", "known_error": "In our tests it missed 15 measured gaps of compounds of Tl, Pb or Bi by 0.4 eV on average, mostly too low, and eight refractive indices were 4% too high."}, "notes": ["Each transition is smeared by 0.1 eV, which limits how well an onset is placed."], "caution": "The crystal's structure or ground state is in some doubt; see the notes after the results.", "structure": {"cell": {"a": 7.022, "c": 7.468}, "sites": [["Cs", "1a", 0, 0, 0], ["Bi", "1d", "1/3", "2/3", 0.5], ["Hg", "1f", "2/3", "1/3", 0.5], ["Cl", "6l", 0.3813, 0.0045, 0.7103]], "relaxed_in": "r²SCAN+rVV10", "starting_structure": "a calculated one from the Alexandria database"}, "values": {"refractive_index_at_long_wavelengths": 1.84, "electronic_permittivity": 3.37, "refractive_index_at_589_nm": 1.9, "refractive_index_at_589_nm_by_polarisation": {"across c": 1.91, "along c": 1.88}, "birefringence_at_long_wavelengths": 0.017, "birefringence_at_589_nm": 0.023, "abbe_number": 18, "onset_of_direct_absorption_at_1_per_μm_eV": 4.07, "onset_above_band_gap_eV": 0.04, "onset_of_direct_absorption_at_10_per_μm_eV": 4.09, "direct_absorption_at_589_nm_per_μm": 0, "efficiency_of_an_ideal_solar_cell_0.5_μm_thick_by_direct_absorption_percent": 0.0}, "ground_state": {"method": "r²SCAN+rVV10", "program": "dft", "energy_above_hull_meV_per_atom": 53, "magnetic_order": "none"}, "notes_on_the_results": {"notes": ["Every transition is moved up by 0.74 eV, which without the coupling would make the least direct gap 4.33 eV, as in HSE06. The coupling narrows r²SCAN's least direct gap by 0.27 eV, to 3.33 eV, which the shift makes 4.07 eV. It narrows r²SCAN's band gap by 0.09 eV, and the same change turns the 4.11 eV in HSE06 into 4.02 eV.", "Up to 11 eV, the mean ε₂, smoothed by 0.1 eV, has 7 peaks, of which the lowest in energy and the most prominent are 3.4 at 4.3 eV, 4.4 at 5.5 eV, 6.2 at 6.2 eV and 4.0 at 7.4 eV.", "Without the coupling, by the same functional and shift, absorption would reach 1 per μm at 4.38 eV, which is 0.27 eV above its band gap of 4.11 eV; the index at 589 nm would be 1.86; the Abbe number would be 23.1; a film's efficiency would be 0.0%.", "HSE06's own gap with the coupling is 3.87 eV, where this spectrum takes 4.02.", "The remaining notes are on the crystal's structure and ground state.", "Spin–orbit coupling narrows the gap in r²SCAN+rVV10 little, if at all. In our tests on such compounds of Pb, Bi or Po, that gap was typically 20 to 30% narrower than HSE06's, which may itself be too wide."]}, "run_times": {"this_property": ["r²SCAN single point, 2 runs (9 atoms): 10 s (48 k-points) and 23 s (150 k-points) on 4 vCPUs.", "r²SCAN single point with band energies, 2 runs (9 atoms, 48 k-points): 16 s (bands at 22 k-points) and 26 s (bands at 34 k-points) on 4 vCPUs (Intel Xeon).", "HSE06 single point with band energies (9 atoms, 3×3×3 k-mesh, bands at 5 k-points): 34 s on 16 vCPUs (Intel Xeon).", "r²SCAN+SOC single point with band energies (9 atoms, 48 k-points, with a search for the band edges over many further k-points): 12 s on 16 vCPUs (Intel Xeon).", "r²SCAN+SOC single point with independent-particle optics (9 atoms, 4×4×4 k-mesh, 16×16×16 k-mesh for the optics, 196 bands): 9.6 min on 16 vCPUs (Intel Xeon).", "r²SCAN single point with independent-particle optics (9 atoms, 4×4×4 k-mesh, 16×16×16 k-mesh for the optics, 98 bands): 83 s on 16 vCPUs (Intel Xeon).", "r²SCAN single point with independent-particle optics (9 atoms, 4×4×4 k-mesh, 98 bands, k·p interpolation between the k-points): 45 s on 4 vCPUs (Intel Xeon).", "Together these used 3.3 vCPU-hours."]}}